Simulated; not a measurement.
{"fragment": "Al(CH3)3", "formula": "AlC3H9", "covered_by": "Cl*, 12 in the cell, or 8.8 a nm²", "face": "γ-TiAl(110)", "about": "Part of a network of reactions for the thermal atomic layer deposition of TiAl on itself. The slab was cut from the crystal at rev-vdW-DF2's lattice (a = 2.808, c = 4.064 Å), and is 8.4 Å thick, with its lowest 57% of atoms held and Al outermost. Its indices are those of the usual four-atom cell, whose a is √2 times that one. In rev-vdW-DF2 it had the lowest surface energy, by only 1 to 3%, of 8 endings of 5 low-index faces that aren't polar, each in its smallest cell, at chemical potentials midway between those of the film's equilibria with its two neighbouring solids. In rev-vdW-DF2's tests of this slab with Cl, CO and an adatom, a finer k-mesh than the energies' moved an energy of adsorption by up to 0.02 eV (1.3%), a wider cell (where the site was the same) by 0.02 eV (1.4%), and more held layers by 0.09 eV (6.0%), where the percentages are of those energies' mean size. The film is taken to be this form of the crystal, though it may grow in another, or be amorphous. The clean slab has no moment in rev-vdW-DF2, but r²SCAN+rVV10 has a magnetic state that is 5 meV an atom lower, which isn't used.", "method": "Plane-wave PAW DFT in our DFT code. rev-vdW-DF2 made the structures and vibrations, from starts that learned potentials proposed, and r²SCAN+rVV10, optB88-vdW and RPBE are single points on those structures. optB88-vdW is close kin to rev-vdW-DF2, so their agreement shows little. RPBE has no dispersion, so it binds large fragments too weakly, to the slab and to each other. A star marks what is adsorbed. Energies are electronic, with no zero-point energy unless they say so. PET-MAD ran with D3 dispersion. The slab is Al48Ti36, with its lowest 48 atoms held, in a cell of 1.37 nm² by 27.5 Å, with a dipole correction. Its k-mesh is 2×2 shifted for structures and 3×3 for energies, which are extrapolated from a Gaussian smearing of 0.2 eV. Each energy had a search for lower electronic states. rev-vdW-DF2's also tested for a magnet, and the other methods have spin only where it found one. In a bond or a structure the slab's atoms are marked (s) and the layer's (l), and z is from the slab's highest atom under the layer alone. Atoms count as bonded within 1.22 times the sum of their covalent radii plus 0.1 Å, and hollows of different stacking aren't told apart. Wavenumbers are with the slab held still, so by the reduced mass the stretch of a bond to one of its atoms is too low, by up to about half where that atom is much the lighter. The layer is held still too, so the stretch of a heavy atom's bond to one of its light atoms can be several times too low. The layer's copies are spectators, and whatever the equation names is added to them. Every structure has that same count, which stay whole on the slab but are arranged anew, and its energy is taken against the layer alone, as its own search arranged it, which needn't be the lowest way. What is added can squeeze the spectators into the rest of a small cell, which can cost more than on a wide face at this coverage. Only a metal atom that is added, bare or in a complex, may bond to spectators, and not if one of its ligands is their like. Any other bond to one counts as another species, and so as another step. Whether such a layer would form, or last at a process's temperature, isn't tested here.", "the_layer_alone_in_rev-vdW-DF2": {"copies_by_their_bonds": {"Cl to 2 Al": 4, "Cl to 1 Al": 4, "Cl to 1 Al and 2 Ti": 2, "Cl to 2 Al and 2 Ti": 2}, "it_rebuilds_the_face": "It moves atoms of the slab by up to about 1.4 Å."}, "known_errors": ["Against 9 binding energies of H, O and small molecules on Ru, Rh and Ir, derived from measurements, the mean absolute error was 0.33 eV (29% of the mean size) in rev-vdW-DF2, 0.49 (43%) in r²SCAN+rVV10, 0.33 (29%) in optB88-vdW and 0.29 (25%) in RPBE. In rev-vdW-DF2, all of them were too strong. RPBE's error is mostly that of NH₃ and two alkanes, which it binds too weakly or not at all. In rev-vdW-DF2, 7 differences between them of over 0.2 eV (0.61 on average) were 25% off, and 100% had the right sign. So rev-vdW-DF2 missed our pass mark (0.2 eV and 25%, with differences under 50% off and 85% right in sign). Trends between faces are barely tested. No measured case had a halogen, a precursor or a large ligand, or was on Mo or a compound.", "In all 26 whole reactions that were checked against tabulated enthalpies (of metal halides, carbonyls and RuO₄), all four methods put the way from the gaseous precursor to the film too far uphill, by a mean 1.6 to 1.9 eV a molecule (47% to 57% of the mean size). Their spread doesn't show this error, and how it's shared among the steps is unknown.", "That check is of clean faces. Among spectators only two values were checked, water's binding among O on Ru and CO's barrier to burning among O on Rh (with 0.44 of a layer, against the measured 0.5), and the mean absolute error was 0.18 eV (20% of the mean size) in rev-vdW-DF2, 0.33 (37%) in r²SCAN+rVV10, 0.18 (21%) in optB88-vdW and 0.27 (30%) in RPBE. These are too few for a pass.", "A lower arrangement may exist. A fragment that is no step's reactant has seldom had such a start.", "Of 161 random states and tops on covered faces, a search twice as long from another seed found one lower by over 0.1 eV for 29 (18%), by 1.12 eV at most, and only a higher one for 25. It found one for 1 of the 2 that had none.", "In 14 random cases with no spin in the narrower cells, VASP's r²SCAN+rVV10 gave the saddles' heights over their two ends within 0.008 eV of this program's on average (1.0% of their mean size), and 0.04 eV at worst."], "search": "The learned potential PET-MAD relaxed 112 starts, and then 144 changes to the lowest. The starts brought the free molecule down onto the layer or into a hole in it, or took its poses from the clean face, so a lower form may lie behind a barrier. Some were set aside, as one of the slab's atoms left its site (24 starts); it broke up (4 starts). Another learned potential relaxed the lowest again. DFT relaxed 7 of the proposed structures.", "reaction": "Al(CH3)3(g) → Al(CH3)3*", "its_energy_eV": {"covered": {"rev-vdW-DF2": -0.84, "r²SCAN+rVV10": -0.92, "optB88-vdW": -0.91, "RPBE": 0.28, "range": "1.20 eV, 163% of their mean size (0.08 eV without RPBE)", "signs": "differ, but only by RPBE's"}, "clean": {"rev-vdW-DF2": -0.98, "r²SCAN+rVV10": -1.2, "optB88-vdW": -0.94, "RPBE": -0.14}}, "rise_from_the_clean_face_eV": {"rev-vdW-DF2": 0.14, "r²SCAN+rVV10": 0.28, "optB88-vdW": 0.03, "RPBE": 0.42, "range": "0.39 eV, 179% of their mean size (0.25 eV without RPBE)", "signs": "too near zero to tell"}, "in_rev-vdW-DF2": {"bonded": "C to 1 Al; Al to a spectator's Cl", "bonded_on_the_clean_face": "Al to 4 Al and 1 Ti; C to 1 Al (×2)", "bonds_to_the_slab_Å": {"C10–Al(s)": [2.1]}, "own_bonds_Å": {"Al1–C2": 1.95, "Al1–C6": 1.95, "Al1–C10": 2.25}, "bader_charge_e": 0.06, "bader_charges_e": {"Al1": 2.27, "C2": -0.73, "C6": -0.73, "C10": -0.88}, "work_function_eV": {"the_layer_alone": 5.38, "with_it": 4.93}, "to_the_nearest_spectators_Å": ["Al1–Cl(l) 2.39", "H12–Cl(l) 2.65", "H11–Cl(l) 2.75"], "structure_Å": "Al1 0.00 0.00 3.23; C2 0.24 -1.82 3.89; H3 -0.70 -2.25 4.26; H4 0.64 -2.50 3.12; H5 0.96 -1.82 4.73; C6 -0.22 1.64 4.26; H7 -1.18 1.62 4.81; H8 -0.22 2.54 3.64; H9 0.58 1.74 5.01; C10 -1.45 0.02 1.51; H11 -2.33 -0.10 2.15; H12 -0.96 1.01 1.58; H13 -0.81 -0.87 1.39; Al(s) -1.96 0.24 -0.52; Cl(l) 1.87 0.37 1.80; Cl(l) -2.64 3.06 1.57; Cl(l) -5.05 0.32 2.17"}, "notes": ["Al(CH3)3* is bound differently on the clean face (Al to 4 Al and 1 Ti; C to 1 Al (×2)), so the two faces' values are of unlike states."], "doubts": ["Some of these results are doubtful; see the notes after them."], "notes_on_the_results": {"doubts": ["Al(CH3)3*, with the layer, moves an atom of the slab by about 1.9 Å, so it doesn't simply lie on the face as that was cut.", "In rev-vdW-DF2 2 of 7 starts of Al(CH3)3* didn't stay as they were. The lowest of those moved an atom of the surface by 2.2 Å, 0.43 eV below the given state, which may be short-lived.", "In rev-vdW-DF2 2 of 5 starts of Al(CH3)3* on the clean face didn't stay as they were. The lowest of those became Al(CH3)* + 2 CH3*, 0.21 eV below the given state, which may be short-lived.", "The layer itself may not last. In rev-vdW-DF2 a structure of it in which one of the slab's atoms left its site lay 0.17 eV lower, and was set aside."]}, "run_times": ["a search for a fragment's layers with the learned potential PET-MAD (108 atoms): 5,760 s on 16 vCPUs (AMD EPYC).", "anneals by molecular dynamics, and relaxations with a learned potential, and not DFT (96 atoms): 136 s on one shared H100.", "relaxations with a learned potential, and not DFT, 2 runs (96 to 109 atoms): 2 to 3 s each on one shared H100.", "rev-vdW-DF2 relaxation of a slab in our DFT code, 12 runs (96 to 109 atoms): 84 to 806 s each on 16 vCPUs (AMD EPYC, Intel Xeon).", "rev-vdW-DF2 single point on a slab in our DFT code, with a search for lower electronic states, 6 runs (96 to 109 atoms): 36 to 771 s each on 16 vCPUs (AMD EPYC, Intel Xeon).", "a search for a fragment's poses with the learned potential PET-MAD (97 atoms): 925 s on 16 vCPUs (Intel Xeon).", "a search for a fragment's poses among spectators with the learned potential PET-MAD (109 atoms): 1,651 s on 16 vCPUs (Intel Xeon).", "r²SCAN+rVV10 single point on a slab in our DFT code, with a search for lower electronic states, 3 runs (96 to 109 atoms): 239 to 616 s each on 16 vCPUs (AMD EPYC, Intel Xeon).", "optB88-vdW single point on a slab in our DFT code, with a search for lower electronic states, 3 runs (96 to 109 atoms): 58 to 94 s each on 16 vCPUs (AMD EPYC, Intel Xeon).", "RPBE single point on a slab in our DFT code, with a search for lower electronic states, 3 runs (96 to 109 atoms): 54 to 73 s each on 16 vCPUs (AMD EPYC, Intel Xeon).", "rev-vdW-DF2 force constants of an adsorbate by finite differences in our DFT code, 3 runs (109 atoms): 413 to 1,393 s each on 16 vCPUs (AMD EPYC, Intel Xeon)."]}